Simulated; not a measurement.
{"formula": "TlDyS2", "space_group": "R-3m", "property": "relaxed structure and formation energy", "method": {"name": "r²SCAN+rVV10", "program": "our DFT code", "known_error": "On compounds with a large volume per atom in our tests, it missed measured formation enthalpies by 0.06 eV per atom and volumes by 1.7% on average. Its competing phases and elements may have used one too. Put on one zero, their energies agreed within 0.13 meV per atom in nine of ten, but about one magnetic run in fifty ended in another state."}, "notes": ["A learned potential took the relaxation's first steps, and DFT finished it. No distortion of lower symmetry was looked for, except any that an order of spins or orbitals brings, so the crystal may be unstable against one.", "The values with spin–orbit coupling rest on a further run, with no atom moved. All the others leave it out. In our tests on six compounds, our DFT code and VASP differed by 0.01 eV per atom on average in the coupling's effect on the formation energy.", "The hull is built from a list of measured and predicted phases of these elements, in the same method. Most of those were relaxed by a learned potential and then loosely by DFT, which in a few left the potential's cell as it was.", "Our list of phases has no other structure of this formula, so none was compared.", "Dy is calculated as trivalent, with its 4f electrons held in the core, so their moment and levels are left out. Its PAW file is pslibrary's, regenerated with an added f projector that was set by agreement with VASP.", "The gap in r²SCAN+rVV10 is typically 20 to 30% too narrow, by our tests.", "With spin–orbit coupling a gap in r²SCAN+rVV10 is usually too narrow, so it needn't be nearer the real one than the gap without.", "Its values with spin–orbit coupling are our DFT code's without it, plus the changes that VASP finds in r²SCAN, since our DFT code can't add it with our PAW files that hold 4f electrons in the core."], "values": {"formation_energy_eV_per_atom": -1.734, "energy_above_hull_meV_per_atom": 0, "band_gap_eV": 1.72, "gap_is_direct": false, "least_direct_gap_eV": 2.8, "density_g_per_cm3": 6.98, "volume_Å3_per_atom": 25.63, "magnetic_order_without_4f_moments": "none", "formation_energy_with_spin_orbit_eV_per_atom": -1.698, "band_gap_with_spin_orbit_eV": 1.6, "least_direct_gap_with_spin_orbit_eV": 2.74, "dimensions_of_bonding": 3, "is_polar": false, "nearest_neighbours_Å": {"Dy–S": 2.74, "Tl–S": 3.21}, "neighbours": {"Tl": "6 S at 3.21 Å [TlS₆ octahedron, angles 77 to 103°]", "Dy": "6 S at 2.74 Å [DyS₆ octahedron, angles 87 to 93°]", "S": "3 Dy at 2.74 Å and 3 Tl at 3.21 Å"}, "shortest_distances_of_other_pairs_Å": {"Tl–Tl": 3.98, "Dy–Dy": 3.98}, "lowest_mixture_of_other_formulas": [{"formula": "Tl3DyS3", "space_group": "P2_1/m", "share_of_atoms": 0.583, "formation_energy_eV_per_atom": -1.177, "structure_is_from": "Alexandria"}, {"formula": "Dy2S3", "space_group": "Pnma", "share_of_atoms": 0.417, "formation_energy_eV_per_atom": -2.436, "structure_is_from": "the Materials Project"}], "energy_above_that_mixture_meV_per_atom": -33}, "structure": {"cell": {"a": 3.984, "c": 22.374}, "sites": [["Tl", "3a", 0, 0, 0], ["Dy", "3b", 0, 0, 0.5], ["S", "6c", 0, 0, 0.2333]], "relaxed_in": "r²SCAN+rVV10", "before_relaxation": {"source": "a calculated one from the Materials Project", "space_group": "R-3m", "cell": {"a": 4.012, "c": 22.483}, "sites": [["Tl", "3a", 0, 0, 0], ["Dy", "3b", 0, 0, 0.5], ["S", "6c", 0, 0, 0.2326]]}}, "notes_on_the_results": {"notes": ["The formation energy is relative to hcp Tl, hcp Dy (with weak ferromagnetic 5d moments in r²SCAN+rVV10; another order or stacking of that metal may lie slightly lower) and orthorhombic S₈.", "The relaxed crystal is itself among the listed phases, one from the Materials Project, and the Materials Project or the COD lists a sample in its space group.", "Formation energies here have false steps from one lanthanide to the next. The energy above the hull mostly cancels these steps. These calculations overstate the lanthanides' contraction. In our r²SCAN tests against measured cells, insulators' volumes were typically 2% too large with Pr or Nd and 1 to 2% too small with Dy to Tm, against 0.5% too large with Y, La or Lu.", "No moments survive from a start with parallel spins.", "The band gap is indirect, from the zone-boundary point k = (0, 0, 1.5) to the zone-boundary point k = (0, 0.5, 1). The least direct gap lies at the zone-boundary point k = (0.5, 0, 0.5). Here k is in the reciprocal axes of the conventional cell.", "In VASP's r²SCAN, the gap with spin–orbit coupling is 1.65 eV, against 1.77 eV without it. Its band edges weren't searched for again with spin–orbit coupling, so its gap with that may be too wide."]}, "run_times": {"relaxation_and_ground_state": ["The learned potential PET-OMat, first guess at the structure, which DFT may not use (4 atoms): 7 s on 4 vCPUs (AMD EPYC).", "Our DFT code, r²SCAN+rVV10 single point (4 atoms, 100 k-points, spin-polarised): 7 s on 4 vCPUs (AMD EPYC).", "Our DFT code, r²SCAN+rVV10 relaxation, 2 runs (4 atoms): 6 s (100 k-points, 5 steps) and 8 s (400 k-points, 2 steps) on 4 vCPUs (AMD EPYC).", "Our DFT code, r²SCAN+rVV10 single point with band energies, 3 runs (4 atoms, 100 k-points): from 5 s (bands at 19 k-points) to 7 s (bands at 37 k-points) on 4 vCPUs (AMD EPYC), summing to 19 s."]}}